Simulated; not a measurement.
{"formula": "NaMoO2(AsO4)", "space_group": "Pca2_1", "property": "Bader charges", "method": {"name": "r²SCAN, with Bader's analysis of the density", "program": "our DFT code", "known_error": "In our tests on over 100 crystals, our DFT code's and VASP's mean charges of an element differed by 0.01 e in the median, and by about 0.3 e at most, in perchlorates, where our DFT code's match a calculation with all the electrons."}, "notes": ["Sites are numbered by element in the order of the structure's list, and are given only where an element's atoms differ by 0.05 e or more.", "A Bader charge is not an oxidation state: in a salt it's usually smaller, and in an alloy it also counts how the atoms share the space.", "Our own script averages the atoms' charges, and gives any maximum of the density on a bond between two like atoms of a non-metal or metalloid to those atoms.", "The remaining notes are on the crystal's structure and ground state.", "In a wide-gap oxide of Ti, V, Nb, Ta, Mo or W, the gap in r²SCAN is typically 0 to 15% below the measured edge of absorption, by our tests."], "values": {"mean_charges_e": {"Na": 0.91, "Mo": 2.85, "As": 2.86, "O": -1.1}, "charges_of_unlike_sites_e": {"O1": -1.22, "O2": -1.23, "O3": -0.88, "O4": -1.2, "O5": -1.17, "O6": -0.93, "O7": -0.92, "O8": -1.18, "O9": -1.2, "O10": -0.87, "O11": -1.22, "O12": -1.23}, "mean_basin_volumes_Å3": {"Na": 9.3, "Mo": 9.0, "As": 7.6, "O": 16.0}}, "structure": {"cell": {"a": 15.149, "b": 6.555, "c": 10.07}, "sites": [["Na", "4a", 0.0567, 0.2376, 0], ["Na", "4a", 0.1905, 0.7263, 0.0339], ["Mo", "4a", 0.1007, 0.4871, 0.337], ["Mo", "4a", 0.1485, 0.9836, 0.7026], ["As", "4a", 0.1035, 0.4903, 0.6792], ["As", "4a", 0.1463, 0.9834, 0.3596], ["O", "4a", 0.0453, 0.4988, 0.5392], ["O", "4a", 0.0412, 0.4984, 0.817], ["O", "4a", 0.0459, 0.9581, 0.634], ["O", "4a", 0.0719, 0.7901, 0.3478], ["O", "4a", 0.0817, 0.1962, 0.358], ["O", "4a", 0.1215, 0.4811, 0.1692], ["O", "4a", 0.1273, 0.9786, 0.8702], ["O", "4a", 0.167, 0.2764, 0.6854], ["O", "4a", 0.1783, 0.6835, 0.6881], ["O", "4a", 0.2032, 0.5182, 0.4046], ["O", "4a", 0.204, 0.9756, 0.5002], ["O", "4a", 0.2095, 0.9792, 0.2229]], "relaxed_in": "r²SCAN", "starting_structure": "a calculated one from the Materials Project"}, "ground_state": {"method": "r²SCAN", "program": "our DFT code", "energy_above_hull_meV_per_atom": 0, "magnetic_order": "none"}, "notes_on_the_results": {"notes": ["The basins leave out 2% of the cell, where the density is under 0.001 electrons per bohr³."]}, "run_times": {"this_property": ["Our DFT code, r²SCAN single point with Bader charges (72 atoms, 36 k-points): 66 s on 16 vCPUs (AMD EPYC)."]}}